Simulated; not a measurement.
{"formula": "AgCu2Br6", "space_group": "C2/c", "property": "electric field gradients and quadrupole couplings", "method": {"name": "r²SCAN+U+rVV10 (U = 3 eV on Cu)", "program": "dft", "known_error": "In our tests on 74 crystals, none a known magnet or with a U, 83 quadrupole couplings lay typically 10% from the measured ones, but small ones can be far off, and in four salts with nearly degenerate d orbitals Fe's Mössbauer splittings were mostly 1.6 to 3 times too large."}, "notes": ["The gradients are for atoms at rest. Vzz is the tensor's principal value of largest size. A coupling is the size of eQVzz/h, for the isotope's tabulated quadrupole moment Q (Stone, IAEA, INDC(NDS)-0833, 2021). A site's number counts its element's sites in the structure's order.", "The gradients are those of the magnetic state, whose order, uneven filling of the orbitals or slight distortion can give a site a gradient or an asymmetry that the structure's symmetry forbids. Where it makes a site's atoms differ, the largest is given. An NQR line leaves out the hyperfine field of that order, which would split it.", "The remaining notes are on the crystal's structure and ground state.", "r²SCAN+U+rVV10 can choose the wrong magnetic order, or give one to a crystal that really has none."], "caution": "Some of these results are doubtful; see the notes after them.", "structure": {"cell": {"a": 12.259, "b": 10.731, "c": 7.199, "beta": 90.92}, "sites": [["Ag", "4e", 0, 0.1039, 0.25], ["Cu", "8f", 0.1797, 0.4382, 0.3096], ["Br", "8f", 0.1237, 0.0695, 0.6414], ["Br", "8f", 0.1245, 0.265, 0.1137], ["Br", "8f", 0.1308, 0.3923, 0.6177]], "relaxed_in": "r²SCAN+U+rVV10 (U = 3 eV on Cu)", "starting_structure": "a calculated one from the Alexandria database"}, "values": {"sites": {"Ag": {"Vzz_1e21_V_per_m2": -4.68, "asymmetry": 0.1}, "Cu": {"Vzz_1e21_V_per_m2": -3.94, "asymmetry": 0.45, "Vzz_axis": "at 61° to its shortest bond (to Br)", "isotope": "63Cu", "quadrupole_coupling_size_MHz": 21.0, "highest_NQR_line_MHz": 10.8}, "Br1": {"Vzz_1e21_V_per_m2": 41.0, "asymmetry": 0.56, "isotope": "79Br", "quadrupole_coupling_size_MHz": 306, "highest_NQR_line_MHz": 161}, "Br2": {"Vzz_1e21_V_per_m2": 41.0, "asymmetry": 0.68, "isotope": "79Br", "quadrupole_coupling_size_MHz": 306, "highest_NQR_line_MHz": 164}, "Br3": {"Vzz_1e21_V_per_m2": -26.2, "asymmetry": 0.39, "isotope": "79Br", "quadrupole_coupling_size_MHz": 195, "highest_NQR_line_MHz": 100}}}, "ground_state": {"method": "r²SCAN+U+rVV10", "program": "dft", "energy_above_hull_meV_per_atom": 97, "magnetic_order": "ferromagnetic", "kind_of_order_is_decided_in_this_method": false}, "notes_on_the_results": {"notes": ["By Löwdin's projections, Cu's d orbitals hold 9.68 electrons, and dxy + dx²−y² − (dxz + dyz)/2 − dz² is −0.17, with z along the axis of Vzz. These counts move charge from anions to cations, so they compare only between sites with like neighbours, and to about 0.03 electron. A positive imbalance makes Vzz more positive, but uneven p orbitals, which aren't counted, often outweigh it.", "At Ag, Br1, Br2 and Br3, a coarser mesh of k-points may change the gradient by up to a quarter, or by 0.04 × 10²¹ V/m² where it is small.", "The remaining notes are on the crystal's structure and ground state.", "The magnetic order is undecided, since the lowest states are too close to rank with confidence.", "The electrons with a U may settle in several states, and this is the lowest that a search found in this cell.", "The crystal comes out as a metal with its U, which suits insulators: a U favours moments, and an order of charges or orbitals that would open a gap can be missed."]}, "run_times": {"this_property": ["r²SCAN+U+rVV10 single point with electric field gradients, 2 runs (18 atoms, spin-polarised): 3.8 min (448 k-points) and 4.8 min (180 k-points) on 16 vCPUs (Intel Xeon).", "r²SCAN+U+rVV10 single point (18 atoms, 192 k-points, spin-polarised): 2.5 min on 16 vCPUs (Intel Xeon).", "Together these used 3.0 vCPU-hours."]}}